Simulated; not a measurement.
{"formula": "Ni6SnSe2", "space_group": "I4mm", "property": "Mössbauer parameters", "of": {"nucleus": "119Sn"}, "method": {"name": "r²SCAN", "program": "dft", "known_error": "In our tests its isomer shifts missed 27 measured ones by 0.12 mm/s on average, and its splittings were typically a quarter off, and too large for tin(II)."}, "notes": ["The parameters are for atoms at rest. Velocities are for the γ ray of 23.87 keV. The splitting has the sign of eQVzz, for the excited level's tabulated quadrupole moment Q of −132 mb (Stone, IAEA, INDC(NDS)-0833, 2021).", "The hyperfine field rests on the calculated magnetic order, leaves out its orbital and dipolar parts, and isn't given as a value. At Sb in Pd₂MnSb it was 15% too large (Phys. Rev. C 13, OSTI 7362589).", "The isomer shift is against CaSnO₃ or SnO₂, from the density at the nucleus by a straight line that is fitted to the measured shifts of 27 sites. How well it ranks similar crystals hasn't been tested.", "Spin–orbit coupling is left out, which can move the gradients at and beside Sn. In our tests it moved some heavy elements' by next to nothing, and Bi's in Bi₂Se₃ by over half.", "The gradients are those of the magnetic state, whose order, uneven filling of the orbitals or slight distortion can give a site a gradient or an asymmetry that the structure's symmetry forbids."], "caution": "The crystal's structure or ground state is in some doubt; see the notes after the results.", "values": {"sites": {"Sn": {"isomer_shift_mm_per_s": 1.29, "quadrupole_splitting_mm_per_s": 0.14, "Vzz_1e21_V_per_m2": -1.71, "asymmetry": 0.03, "Vzz_axis": "along c", "contact_hyperfine_field_T": null}}}, "structure": {"cell": {"a": 3.666, "c": 18.564}, "sites": [["Ni", "2a", 0, 0, 0], ["Ni", "2a", 0, 0, 0.2988], ["Ni", "4b", 0, 0.5, 0.0999], ["Ni", "4b", 0, 0.5, 0.3987], ["Sn", "2a", 0, 0, 0.4986], ["Se", "2a", 0, 0, 0.176], ["Se", "2a", 0, 0, 0.8156]], "relaxed_in": "r²SCAN", "starting_structure": "a calculated one from the Materials Project"}, "ground_state": {"method": "r²SCAN", "program": "dft", "energy_above_hull_meV_per_atom": 48, "magnetic_order": "ferrimagnetic", "kind_of_order_is_decided_in_this_method": false}, "notes_on_the_results": {"notes": ["At Sn the calculation gives a contact hyperfine field of size 0.2 to 0.5 T.", "By Löwdin's projections, Sn's valence shell holds 1.43 s and 3.15 p electrons, of which the p orbital along the axis of Vzz holds 1.10 electrons, and the two across it 1.02 each on average. These counts move charge from anions to cations, so they compare only between sites with like neighbours, and to about 0.03 electron. In our tests an imbalance of under 0.2 electron followed the gradient poorly. In a few test crystals an s electron was worth about +3.6 mm/s of shift, and a p electron −0.4.", "The remaining notes are on the crystal's structure and ground state.", "The magnetic order is undecided, since the lowest states are too close to rank with confidence. DFT often gives a metal weak moments that the real one lacks, so this one's may not be real."]}, "run_times": {"this_property": ["r²SCAN single point with electric field gradients, 2 runs (18 atoms, spin-polarised): 6.9 min (392 k-points) and 14 min (864 k-points) on 16 vCPUs (AMD EPYC).", "r²SCAN single point (18 atoms, 400 k-points, spin-polarised): 7.1 min on 16 vCPUs (AMD EPYC).", "Together these used 7.4 vCPU-hours."]}}